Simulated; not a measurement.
{"material": "amorphous SiO₂/largely crystalline HfO₂ with an oxide layer of 50% Dy and 50% Pr", "family": "dipole layers between amorphous silica and largely crystalline hafnia", "design": {"dopant": "Pr", "codopant": "Dy", "share": 50}, "added_cations_1e14_per_cm2": {"Dy": 3.63, "Pr": 3.63}, "method": "Learned potentials made this structure. NEP89 quenched the two films, and PET-MAD relaxed them, and then, with every mass set to 25 u, melted the middle of the stack at 5000 K, held it at 3200 K for 4.5 ps, cooled it to 1400 K in 9 ps and then to 100 K, and relaxed it. r²SCAN in our DFT code at 500 eV (PAW, Γ point, dipole correction) then relaxed it for up to 12 steps, towards 0.12 eV/Å. Atoms tagged 0 stayed where the potentials put them, and those tagged 2 moved as one body. The undoped stacks' and crystalline oxides' values were calculated beforehand in our DFT code, with the same PAW files. A threshold shift is the vacuum step of a blank, which is the same stack with a layer of HfO₂, less this stack's. The learned potential is poor for open 4f shells, so it melted Y in place of Dy, and only the DFT relaxation tells the two apart. There Dy is trivalent, with its 4f electrons held in the core, so their levels are left out of the gap. The learned potential is poor for open 4f shells, so it melted La in place of Pr, and only the DFT relaxation tells the two apart. There Pr is trivalent, with its 4f electrons held in the core, so their levels are left out of the gap.", "check_against_measurements": "This method missed its check: for six elements, differences between mean shifts were 0.32 V off, where 0.25 was allowed and predicting no change gives 0.44. That supports a large change's direction, and not its size. The other quantities are unchecked. Measured with Dy alone, in other stacks: about −0.25 V from a 1 nm cap, of which an unknown share reached the interface (Van Elshocht et al., Journal of Vacuum Science and Technology B 27, 209, 2009). No measured shift was compared for Pr.", "limits": "There is no silicon channel, gate metal or fixed charge, and the layer was put at the interface by hand. The potentials have no explicit long-range electrostatics. PET-MAD's energies favour large dipoles more than r²SCAN's do, so it probably exaggerates differences between layers. The slab's free faces can set its gap. The melt's height is fixed by an assumed volume for each oxide, which the added thickness mostly repeats.", "note": "This is one small glass. Its step scatters from glass to glass by 0.6 to 1.2 V, depending on the layer, so only the mean of many is a prediction. A state's shares are as our DFT code divides it among the atoms, and another division would give other shares.", "caution": "Some of these results are doubtful; see the notes after them.", "zero_of_the_shifts": "The blank only adds HfO₂ to HfO₂, which should shift nothing, yet its vacuum step lies 0.26 ± 0.05 V from that of the stack with no layer, for an unknown cause. So the zero of these shifts is unsure by about that much, and those from the blank were mostly more negative than the measured ones.", "threshold_shift_of_all_cells_V": {"mean": -0.549, "standard_error": 0.068, "cells": 128, "mean_from_the_stack_with_no_layer": -0.284}, "r2SCAN": {"vacuum_step_hafnia_less_silica_eV": -0.979, "slab_gap_eV": 4.028, "highest_filled_state_shares": {"Si": 0.0, "O": 0.94, "Hf": 0.02, "Dy": 0.01, "Pr": 0.03}, "lowest_empty_state_shares": {"Si": 0.0, "O": 0.39, "Hf": 0.6, "Dy": 0.0, "Pr": 0.0}, "threshold_shift_V": -0.269, "largest_force_left_eV_per_angstrom": 0.076, "dopants": {"Dy": {"effective_coordination_number": 5.51, "oxygen_bond_angstrom": 2.26, "share_of_its_oxygens_on_Si": 0.39, "share_of_its_oxygens_on_Hf": 0.5}, "Pr": {"effective_coordination_number": 5.06, "oxygen_bond_angstrom": 2.4, "share_of_its_oxygens_on_Si": 0.39, "share_of_its_oxygens_on_Hf": 0.5}}, "Si_O_Si_bridges": 42, "oxygens_on_one_Si": 12, "O_O_bonds": 0}, "structure_from_the_learned_potentials": {"cell_angstrom": [10.5, 10.5, 29.0], "elements": "Si O O O O O O Si O Si O O Si O Si Si O O O O O O O Si O Si Si Si O Si O O Si O Si O O O Si Si O O O O O O Si Si O O O O O O Si Si O O O O O Si Si O O O O Si O Si O Si Hf O O Hf O O Hf Hf Hf O O Hf O O Hf O O O O O O Hf Hf O O Hf O O O O O O O O Hf O O Hf O O Hf Hf O O Hf O O O O O O Hf O Hf O O O Hf O O O Hf Hf Hf Hf O O O O O Hf Hf Dy Dy O O O Pr O O Dy Pr O O O Pr Dy O Pr O O O", "tags": "11101010101011101001100101010110001111101001011000011100110100110100000121111222111222112121221211121112111222122122121122212111121221212121222211111111111111111111", "positions_angstrom": [[8.372, 3.428, 11.54], [2.762, 10.378, 11.149], [0.852, 4.651, 11.282], [4.388, 4.452, 6.024], [1.916, 7.903, 11.62], [7.135, 4.186, 5.957], [9.703, 2.552, 11.244], [8.097, 5.47, 6.332], [7.18, 2.371, 12.052], [2.338, 1.19, 5.768], [6.323, 1.328, 9.788], [5.652, 2.505, 7.401], [5.66, 7.351, 9.608], [7.121, 6.632, 9.723], [9.323, 7.853, 13.984], [0.326, 8.301, 8.393], [5.748, 8.014, 12.712], [5.387, 7.601, 8.001], [7.51, 8.94, 6.935], [7.994, 9.129, 11.342], [8.945, 0.246, 16.508], [2.685, 3.723, 7.736], [7.8, 0.941, 7.525], [0.712, 3.117, 10.909], [9.202, 10.196, 5.379], [6.022, 1.449, 11.377], [0.176, 9.542, 5.711], [6.018, 1.74, 16.612], [9.549, 5.746, 5.631], [3.1, 1.452, 11.073], [9.615, 7.507, 12.34], [5.148, 8.707, 5.74], [6.307, 1.23, 8.173], [0.181, 9.492, 7.325], [1.659, 9.221, 10.822], [6.301, 2.776, 15.438], [9.665, 8.038, 9.544], [4.822, 6.497, 10.784], [7.369, 5.179, 9.055], [5.132, 10.328, 5.996], [3.185, 3.799, 16.299], [1.743, 5.409, 5.796], [5.978, 4.854, 8.238], [5.582, 5.602, 13.552], [0.517, 6.892, 7.603], [3.386, 1.84, 9.518], [4.861, 6.599, 12.452], [0.481, 6.482, 6.029], [0.49, 7.967, 5.243], [2.345, 2.781, 5.31], [3.814, 0.568, 5.451], [5.7, 8.85, 10.234], [1.623, 8.843, 9.229], [1.88, 2.279, 11.742], [2.765, 4.144, 6.166], [6.256, 7.944, 6.671], [7.784, 4.115, 10.188], [3.372, 6.42, 13.06], [8.501, 5.274, 7.908], [4.516, 1.892, 11.748], [6.557, 0.323, 5.333], [7.849, 10.387, 6.264], [6.412, 9.079, 11.666], [0.119, 9.748, 11.232], [1.267, 0.123, 5.139], [0.945, 2.68, 9.351], [5.297, 0.058, 7.622], [2.272, 2.344, 8.481], [1.971, 1.234, 7.352], [5.749, 4.013, 6.847], [7.004, 6.656, 6.052], [9.483, 8.594, 11.07], [10.07, 2.275, 23.426], [4.698, 7.512, 19.797], [7.273, 4.066, 19.858], [0.589, 5.708, 19.734], [3.947, 7.482, 16.17], [3.672, 4.024, 23.853], [2.229, 7.523, 22.331], [4.82, 5.772, 23.419], [3.032, 4.177, 18.246], [4.484, 9.309, 17.992], [6.952, 6.426, 17.894], [10.068, 5.775, 23.435], [6.07, 5.773, 21.834], [6.112, 0.522, 23.8], [0.887, 2.476, 19.713], [4.746, 3.912, 19.607], [8.92, 7.526, 23.861], [9.535, 9.614, 19.132], [8.923, 0.531, 23.861], [1.662, 0.412, 20.041], [8.921, 4.023, 23.856], [4.819, 9.27, 23.425], [0.781, 9.028, 19.811], [0.819, 9.268, 21.849], [7.158, 0.561, 20.138], [8.816, 3.773, 18.453], [1.78, 6.066, 17.953], [0.863, 4.026, 23.799], [7.196, 7.543, 20.251], [9.484, 5.714, 18.348], [1.853, 9.079, 18.05], [3.347, 9.271, 22.037], [9.991, 4.015, 20.139], [9.706, 7.994, 17.034], [3.322, 7.507, 18.23], [8.599, 2.276, 22.037], [0.863, 0.525, 23.799], [7.485, 7.525, 22.328], [9.626, 1.891, 18.822], [3.672, 7.523, 23.852], [10.07, 9.274, 23.436], [5.874, 5.772, 19.518], [8.598, 9.277, 22.05], [3.344, 5.773, 22.036], [8.33, 0.421, 18.343], [0.826, 2.274, 21.844], [0.872, 3.654, 17.929], [4.589, 0.484, 19.95], [0.818, 5.778, 21.848], [3.35, 2.272, 22.043], [6.113, 4.03, 23.8], [5.694, 2.174, 19.676], [3.672, 0.521, 23.856], [5.752, 9.258, 19.757], [2.042, 4.246, 20.223], [1.9, 0.815, 16.694], [6.285, 0.279, 15.945], [7.486, 0.526, 22.333], [2.076, 7.446, 20.159], [8.597, 5.776, 22.046], [6.112, 7.519, 23.795], [8.564, 7.591, 18.647], [7.483, 4.026, 22.328], [3.095, 0.41, 18.258], [4.818, 2.273, 23.432], [7.093, 2.17, 17.909], [6.072, 2.279, 21.849], [7.107, 9.178, 18.182], [0.862, 7.525, 23.809], [6.073, 9.269, 21.842], [2.234, 4.023, 22.327], [2.235, 0.522, 22.329], [0.369, 9.756, 16.1], [10.428, 6.05, 16.294], [10.015, 7.399, 20.099], [2.75, 2.27, 18.913], [6.172, 0.069, 12.243], [1.024, 2.781, 15.691], [9.14, 4.001, 16.357], [1.384, 5.266, 14.764], [3.555, 5.605, 15.122], [7.43, 4.648, 14.667], [8.624, 4.336, 12.814], [4.75, 1.675, 17.608], [0.338, 8.072, 14.554], [8.278, 0.829, 14.311], [1.185, 6.247, 12.659], [10.445, 1.024, 14.601], [6.049, 8.515, 16.175], [8.803, 6.511, 14.73], [4.364, 5.737, 18.063], [8.246, 9.025, 14.235]]}, "structure_after_r2SCAN": {"cell_angstrom": [10.5, 10.5, 29.0], "elements": "Si O O O O O O Si O Si O O Si O Si Si O O O O O O O Si O Si Si Si O Si O O Si O Si O O O Si Si O O O O O O Si Si O O O O O O Si Si O O O O O Si Si O O O O Si O Si O Si Hf O O Hf O O Hf Hf Hf O O Hf O O Hf O O O O O O Hf Hf O O Hf O O O O O O O O Hf O O Hf O O Hf Hf O O Hf O O O O O O Hf O Hf O O O Hf O O O Hf Hf Hf Hf O O O O O Hf Hf Dy Dy O O O Pr O O Dy Pr O O O Pr Dy O Pr O O O", "tags": "11101010101011101001100101010110001111101001011000011100110100110100000121111222111222112121221211121112111222122122121122212111121221212121222211111111111111111111", "positions_angstrom": [[8.376, 3.464, 11.541], [2.673, 10.55, 11.103], [0.768, 4.75, 10.996], [4.388, 4.452, 6.024], [2.133, 8.067, 11.677], [7.135, 4.186, 5.957], [9.734, 2.59, 11.285], [8.097, 5.47, 6.332], [7.263, 2.311, 11.978], [2.338, 1.19, 5.768], [6.3, 1.315, 9.782], [5.652, 2.505, 7.401], [5.734, 7.365, 9.568], [7.212, 6.684, 9.653], [9.458, 7.673, 13.697], [0.326, 8.301, 8.393], [5.887, 7.987, 12.654], [5.387, 7.601, 8.001], [7.51, 8.94, 6.935], [8.018, 9.222, 11.263], [9.616, 0.173, 15.998], [2.685, 3.723, 7.736], [7.8, 0.941, 7.525], [0.702, 3.185, 10.832], [9.202, 10.196, 5.379], [6.031, 1.463, 11.375], [0.176, 9.542, 5.711], [6.517, 1.48, 16.1], [9.549, 5.746, 5.631], [3.114, 1.592, 11.066], [9.602, 7.347, 12.055], [5.148, 8.707, 5.74], [6.307, 1.23, 8.173], [0.181, 9.492, 7.325], [1.68, 9.293, 10.83], [6.792, 2.435, 14.863], [9.593, 8.085, 9.428], [4.974, 6.437, 10.702], [7.376, 5.19, 9.05], [5.132, 10.328, 5.996], [3.6, 3.494, 15.746], [1.743, 5.409, 5.796], [5.978, 4.854, 8.238], [5.786, 5.589, 13.474], [0.517, 6.892, 7.603], [3.429, 1.948, 9.513], [5.054, 6.539, 12.351], [0.481, 6.482, 6.029], [0.49, 7.967, 5.243], [2.345, 2.781, 5.31], [3.814, 0.568, 5.451], [5.712, 8.861, 10.194], [1.606, 8.816, 9.259], [1.942, 2.508, 11.722], [2.765, 4.144, 6.166], [6.256, 7.944, 6.671], [7.777, 4.133, 10.187], [3.546, 6.278, 12.815], [8.501, 5.274, 7.908], [4.542, 1.961, 11.762], [6.557, 0.323, 5.333], [7.849, 10.387, 6.264], [6.444, 9.111, 11.603], [0.101, 9.694, 11.217], [1.267, 0.123, 5.139], [0.921, 2.589, 9.331], [5.297, 0.058, 7.622], [2.272, 2.344, 8.481], [1.971, 1.234, 7.352], [5.749, 4.013, 6.847], [7.004, 6.656, 6.052], [9.453, 8.574, 10.958], [10.558, 2.052, 22.823], [5.186, 7.248, 19.174], [7.763, 3.88, 19.329], [1.073, 5.498, 19.16], [4.29, 7.403, 15.638], [4.16, 3.801, 23.25], [2.717, 7.3, 21.728], [5.308, 5.549, 22.816], [3.501, 3.924, 17.683], [4.975, 9.102, 17.456], [7.421, 6.136, 17.228], [10.556, 5.552, 22.832], [6.558, 5.55, 21.231], [6.6, 0.299, 23.197], [1.357, 2.233, 19.14], [5.245, 3.701, 18.97], [9.408, 7.303, 23.258], [9.925, 9.422, 18.706], [9.411, 0.308, 23.258], [2.125, 0.184, 19.451], [9.409, 3.8, 23.253], [5.306, 9.047, 22.822], [1.224, 8.82, 19.201], [1.307, 9.045, 21.246], [7.592, 0.332, 19.532], [9.297, 3.526, 17.971], [2.251, 5.83, 17.306], [1.351, 3.803, 23.196], [7.656, 7.29, 19.644], [9.929, 5.494, 17.845], [2.342, 8.891, 17.47], [3.835, 9.048, 21.434], [10.5, 3.798, 19.607], [10.332, 7.862, 16.641], [3.78, 7.312, 17.653], [9.087, 2.053, 21.434], [1.351, 0.302, 23.196], [7.973, 7.302, 21.725], [10.067, 1.644, 18.355], [4.159, 7.3, 23.249], [10.558, 9.051, 22.834], [6.343, 5.533, 18.886], [9.086, 9.054, 21.447], [3.832, 5.55, 21.433], [8.798, 0.18, 17.754], [1.314, 2.051, 21.241], [1.301, 3.405, 17.376], [5.038, 0.25, 19.402], [1.306, 5.554, 21.245], [3.838, 2.049, 21.44], [6.6, 3.806, 23.197], [6.135, 1.913, 19.126], [4.16, 0.298, 23.253], [6.233, 9.028, 19.157], [2.539, 4.04, 19.621], [2.411, 0.62, 16.101], [6.921, 0.025, 15.545], [7.974, 0.303, 21.73], [2.542, 7.228, 19.544], [9.085, 5.553, 21.444], [6.599, 7.296, 23.192], [9.055, 7.385, 18.117], [7.971, 3.803, 21.725], [3.563, 0.186, 17.676], [5.306, 2.05, 22.829], [7.56, 1.975, 17.378], [6.56, 2.056, 21.246], [7.611, 8.907, 17.592], [1.35, 7.302, 23.206], [6.561, 9.046, 21.24], [2.722, 3.8, 21.724], [2.723, 0.299, 21.726], [0.919, 9.588, 15.479], [10.779, 5.848, 15.812], [10.493, 7.183, 19.562], [3.237, 2.039, 18.364], [6.135, 0.064, 12.21], [1.445, 2.581, 15.137], [9.524, 3.791, 15.884], [1.655, 5.004, 14.326], [3.801, 5.447, 14.832], [7.541, 4.6, 14.781], [8.589, 4.373, 12.807], [5.22, 1.43, 17.042], [0.54, 7.684, 14.112], [8.746, 0.761, 13.857], [1.402, 6.232, 12.412], [10.98, 0.775, 13.981], [6.508, 8.258, 15.567], [8.818, 6.52, 14.617], [4.826, 5.496, 17.35], [8.542, 8.962, 13.936]]}, "notes_on_the_results": {"known_limit": "Where our DFT code holds a lanthanide's 4f shell in the core, it uses pslibrary's PAW files with an added f projector. That projector was set by agreement with VASP, so a repeat in VASP isn't wholly independent. "}, "run_times": ["melt and quench of 2 cells with the learned potential PET-MAD, 64 runs (164 atoms): 3,172 to 6,674 s each on 4 vCPUs (AMD EPYC, Intel Xeon).", "r²SCAN relaxation in our DFT code, 128 runs (164 atoms): 151 to 1,107 s each on 16 vCPUs (AMD EPYC, Intel Xeon).", "HSE06 single point in our DFT code, 4 runs (164 atoms): 592 to 872 s each on 16 vCPUs (AMD EPYC, Intel Xeon)."]}